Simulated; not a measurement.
{"formula": "ZrTa2C3", "space_group": "Immm", "property": "surface energy and work function", "of": {"face": "(0 0 1)", "termination": "half a plane of ZrC, with TaC at 1.63 Å beneath it as cut"}, "method": {"name": "r²SCAN on a slab", "program": "dft", "known_error": "In our r²SCAN tests, work functions were 0.2 eV too low on average and up to 0.7 (37 faces of 16 crystals), and five elements' mean surface energies within 21% of measurement; compounds' are untested."}, "notes": ["The surface stress is rough: in our test on one face of a metal, it went from 0.8 to 1.9 N/m with the mesh and the thickness.", "The cut leaves half of one plane on each side, and a face that ends in a whole plane can have very different values.", "The slab is bare and stoichiometric. A learned potential (PET-OMat) chose its cut and starting positions, from which r²SCAN relaxed it. A reconstruction may have been missed, and no other thickness was tried.", "The values leave out spin–orbit coupling."], "caution": "Some of these results are doubtful; see the notes after them.", "structure": {"cell": {"a": 3.204, "b": 4.54, "c": 9.624}, "sites": [["Zr", "2a", 0, 0, 0], ["Ta", "4i", 0, 0, 0.3347], ["C", "2d", 0.5, 0, 0.5], ["C", "4j", 0.5, 0, 0.1728]], "relaxed_in": "r²SCAN", "starting_structure": "a calculated one from the Alexandria database", "slab": {"atoms": 36, "thickness_A": 14.4, "surface_cell": {"a": 4.54, "b": 6.41, "gamma": 90.0}}}, "values": {"surface_energy_J_per_m2": 2.45, "work_function_eV": 2.62, "tensile_surface_stress_averaged_over_directions_N_per_m": 2.6, "outer_atoms_move_out_from_slab_middle_A": {"Zr": -0.16, "C": -0.2}}, "ground_state": {"method": "r²SCAN", "program": "dft", "energy_above_hull_meV_per_atom": 11, "magnetic_order": "none"}, "notes_on_the_results": {"notes": ["The final run, on a finer mesh than the relaxation's, leaves forces of up to 0.08 eV/Å, so the moves are rough.", "The cut breaks 34.4 Zr–Ta (3.20 to 3.22 Å), 13.7 Ta–C (2.26 Å), 13.7 Zr–C (2.31 Å), 6.9 Ta–Ta (3.18 Å) and 6.9 Zr–Zr (3.20 Å) bonds per nm², for the two new faces together."]}, "run_times": {"this_property": ["The learned potential PET-OMat, first guess at the structure, which DFT may not use (6 atoms): 7 s on 4 vCPUs (Intel Xeon).", "The learned potential PET-OMat, screening and relaxations of candidate slabs, 3 runs (at most 112 atoms): from 25 s (1 face) to 2.1 min (14 faces) on 16 vCPUs (AMD EPYC), summing to 3.4 min.", "r²SCAN relaxation in a fixed cell (30 atoms, 48 k-points, cell with vacuum, 5 steps): 19 s on 16 vCPUs (AMD EPYC).", "r²SCAN single point, 2 runs: 80 s (30 atoms, 102 k-points, cell with vacuum) and 2.3 min (6 atoms, 2,958 k-points) on 4 vCPUs.", "r²SCAN relaxation in a fixed cell, 3 runs (cell with vacuum): from 67 s (36 atoms, 48 k-points, 6 steps) to 88 s (48 atoms, 42 k-points, 5 steps) on 16 vCPUs (Intel Xeon), summing to 4.0 min.", "r²SCAN single point, 5 runs: from 32 s (36 atoms, 108 k-points, cell with vacuum) to 1.7 min (48 atoms, 90 k-points, cell with vacuum) on 16 vCPUs, summing to 4.8 min.", "r²SCAN single point (6 atoms, 2,720 k-points): 73 s on 4 vCPUs (Intel Xeon).", "Together these used 3.6 vCPU-hours.", "These runs were for 4 cuts of its faces together."]}}